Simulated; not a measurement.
{"formula": "Rb3CoCl5", "space_group": "I4/mcm", "property": "refractive index and optical absorption", "method": {"name": "r²SCAN+U+rVV10 by independent particles, moved to HSE06's gap, without excitons, local fields, phonons or spin–orbit coupling", "program": "dft", "known_error": "We have no test on magnets, and in our tests on 54 other crystals with direct gaps over 1.2 eV, it missed the refractive index measured below the gap by 3% on average."}, "notes": ["In a magnet one shift for all transitions is crude, and those within an ion's own shell, which colour many such crystals, are missing.", "The onsets share the error of HSE06's gap. In our tests on 44 magnetic insulators of 3d metals, HSE06 missed the measured gap, mostly an edge of absorption, by 0.7 eV on average, and was usually too wide.", "Coordinates of k are in the reciprocal axes of the conventional cell.", "The remaining notes are on the crystal's structure and ground state.", "In our tests on five chlorides and bromides, the gap in r²SCAN with a U was up to 1.5 eV too narrow.", "r²SCAN+U+rVV10 can choose the wrong magnetic order, or give one to a crystal that really has none."], "caution": "The crystal's structure or ground state is in some doubt; see the notes after the results.", "structure": {"cell": {"a": 8.633, "c": 14.162}, "sites": [["Rb", "4a", 0, 0, 0.25], ["Rb", "8h", 0.1586, 0.6586, 0], ["Co", "4b", 0, 0.5, 0.25], ["Cl", "4c", 0, 0, 0], ["Cl", "16l", 0.1472, 0.6472, 0.3472]], "relaxed_in": "r²SCAN+U+rVV10 (U = 2.3 eV on Co)", "starting_structure": "a calculated one from the Materials Project"}, "values": {"refractive_index_at_long_wavelengths": 1.63, "electronic_permittivity": 2.65, "refractive_index_at_589_nm": 1.65, "birefringence_at_long_wavelengths": 0.006, "birefringence_at_589_nm": 0.007, "abbe_number": 46, "onset_of_direct_absorption_at_1_per_μm_eV": 4.72, "onset_above_band_gap_eV": 0.05, "onset_of_direct_absorption_at_10_per_μm_eV": 4.88, "direct_absorption_at_589_nm_per_μm": 0, "efficiency_of_an_ideal_solar_cell_0.5_μm_thick_by_direct_absorption_percent": 0.0}, "ground_state": {"method": "r²SCAN+U+rVV10", "program": "dft", "energy_above_hull_meV_per_atom": 0, "magnetic_order": "antiferromagnetic", "kind_of_order_is_decided_in_this_method": false}, "notes_on_the_results": {"notes": ["Every transition is moved up by 1.10 eV, which makes the least direct gap 4.69 eV, as in HSE06. That is also its band gap, to within 0.02 eV.", "The transition across r²SCAN+U+rVV10's least direct gap, at the zone-boundary point k = (0.5, 0.5, 0), is forbidden or nearly so: its Kane energy 2|p|²/m is under 0.01 eV. No transition at that point up to 3.0 eV higher has a mean Kane energy of 1 eV.", "Some polarisation reaches 1 per μm at 4.71 eV, and at 4.81 eV all of them do, a spread of 0.09 eV. By axis, it is first reached at 4.71 eV across c and 4.81 eV along c.", "Up to 12 eV, the mean ε₂, smoothed by 0.1 eV, has 5 peaks, of which the lowest in energy and the most prominent are 0.45 at 4.9 eV, 0.76 at 6.1 eV, 2.3 at 8.2 eV and 3.8 at 9.8 eV.", "The remaining notes are on the crystal's structure and ground state.", "The magnetic order is undecided, since the lowest states are too close to rank with confidence.", "The gap depends on the order: in r²SCAN+U+rVV10 and on the same k-points, another state, with a net moment of 3.0 μB per formula unit, has a gap that is 0.11 eV narrower."]}, "run_times": {"this_property": ["HSE06 single point with band energies (18 atoms, 16 k-points, bands at 3 k-points, spin-polarised): 2.3 min on 16 vCPUs (Intel Xeon).", "r²SCAN+U+rVV10 single point with independent-particle optics (18 atoms, 75 k-points, 182 bands, k·p interpolation between the k-points, spin-polarised): 1.7 min on 16 vCPUs (Intel Xeon).", "r²SCAN+U+rVV10 single point with independent-particle optics (18 atoms, 75 k-points, 1 k-point for the optics, 55 empty bands, spin-polarised): 91 s on 16 vCPUs (Intel Xeon).", "Together these used 88 vCPU-minutes."]}}